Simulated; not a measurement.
{"formula": "ZrTi2Fe", "space_group": "P4/mmm", "property": "orbital make-up of the electronic states", "method": {"name": "r²SCAN, with Löwdin's projections of the states", "program": "our DFT code", "known_error": "In our tests on 61 crystals, our DFT code and VASP agreed within 0.05 eV on a centre and 1 point on a share nine times in ten, but another choice of orbitals often changes a share by 10 to 60% of itself, and typically moves a centre by 0.1 eV, or by 0.3 for an early metal's d and 0.7 for a metal's p."}, "notes": ["Our DFT code projects the states on free atoms' orbitals, made orthogonal by Löwdin's method, and our own script averages over energy, so counts and shares are approximate.", "A shell's centre is the mean energy of the middle 80% of its filled states, over all its element's atoms, and its marks are the means around their 10% and 90% points. Its count includes its share of the bonds, so a formally empty shell has one too.", "Energies are from the Fermi level, and states are counted down to −12 eV, or −17 for Zr 4d and Ti 3d. A shell may have gaps between its marks, so its centre is a mean and needn't be a level. Weight in a distant band can pull a mark far out, and the centre too.", "Densities of states are of both spins, and are converged to about 5%, except beside narrow peaks and in dips. Those at the Fermi level are averaged over about 0.1 eV, so beside a steep edge they take in its tail.", "The rest of the states lies in shells that aren't named, such as most elements' outer s, or in no orbital, as between the atoms. Most metals' empty p shells aren't projected on, so their neighbours' counts and shares take in part of that weight.", "The remaining notes are on the crystal's structure and ground state.", "r²SCAN puts the magnetic metals Cr, Fe and Co too low in energy beside many of their compounds, so one that has been made can seem unstable, most of all where that element is among its competing phases.", "r²SCAN can give a metal moments that are too large, or that the real one lacks, and can choose the wrong order."], "values": {"filled_shells": {"Zr 4d": {"electrons_per_atom": 3.3, "centre_eV": -1.3, "lower_mark_eV": -2.9, "upper_mark_eV": -0.3}, "Ti 3d": {"electrons_per_atom": 2.9, "centre_eV": -1.62, "lower_mark_eV": -3.2, "upper_mark_eV": -0.3}, "Fe 3d": {"electrons_per_atom": 6.9, "centre_eV": -1.97, "lower_mark_eV": -3.2, "upper_mark_eV": -0.7}}, "states_at_the_fermi_level_per_eV_per_atom": 1.14, "mean_states_per_eV_per_atom_in_ranges_from_the_fermi_level": {"−1.5 to 0 eV": 1.31, "−0.3 to 0 eV": 1.09, "0 to 0.3 eV": 1.08, "0 to 1.5 eV": 1.11}, "shares_at_the_fermi_level_percent": {"Ti 3d": 48, "Zr 4d": 28, "Fe 3d": 10, "the rest": 14}, "states_at_the_fermi_level_per_eV_per_atom_of_its_element": {"Zr 4d": 1.26, "Ti 3d": 1.1, "Fe 3d": 0.48}}, "structure": {"cell": {"a": 3.062, "c": 7.152}, "sites": [["Zr", "1a", 0, 0, 0], ["Ti", "2h", 0.5, 0.5, 0.3016], ["Fe", "1b", 0, 0, 0.5]], "relaxed_in": "r²SCAN", "starting_structure": "a calculated one from the Alexandria database"}, "ground_state": {"method": "r²SCAN", "program": "our DFT code", "energy_above_hull_meV_per_atom": 75, "magnetic_order": "ferrimagnetic"}, "notes_on_the_results": {"notes": ["Within 1.5 eV of the Fermi level the density of states, per eV and atom and averaged over about 0.1 eV, is highest (1.74) at −1.15 eV. Within 1.5 eV of the Fermi level it is lowest (0.74) at +0.60 eV."]}, "run_times": {"this_property": ["Our DFT code, r²SCAN single point with density of states (4 atoms, 720 k-points, 3,969-point k-mesh for the density of states, spin-polarised): 46 s on 4 vCPUs (AMD EPYC)."]}}